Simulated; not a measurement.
{"formula": "Ca2PdZn", "space_group": "P2_1/m", "property": "optical response and colour of a metal", "method": {"name": "r²SCAN", "program": "dft", "known_error": "In our tests on 21 metals, its reflectance near 633 nm missed the measured one by 4 percentage points in the median, but by 19 to 28 in copper, TiN and AuAl₂, and in an earlier test by 38 in VN."}, "notes": ["The spectrum is that of independent particles, without local fields or spin–orbit coupling. The free electrons' damping isn't calculated, but taken as 0.1 eV. The transitions between bands are smeared by 0.1 eV, and their lifetimes, which would smooth peaks and dips, are left out.", "A reflectance is a flat surface's at normal incidence, and the colour is that of its mirror reflection in daylight. They and ε are means over polarisations. The film is free-standing and has that mean ε, and the sunlight is AM1.5G. The sphere is far smaller than the wavelength, and a value for a range is a mean over photon energy.", "The lowest plasmon is taken as the first energy at which ε₁ rises through zero with an ε₂ under 2, or under 5 if that zero is sharp. The strongest peak of energy loss can lie far higher. Over 8 eV ε₁ often grazes zero, so the plasmon can be many eV wide, and another zero could have counted. Its energy hasn't been tested against measurement."], "values": {"unscreened_plasma_energy_of_free_electrons_eV": 4.46, "least_unscreened_plasma_energy_over_polarisations_eV": 3.45, "polarisation_of_plasmon_and_onset": "in the direction in which the crystal conducts best", "lowest_plasmon_eV": 8.61, "interband_onset_eV": null, "reflectance_percent": {"450 nm": 54, "550 nm": 67, "633 nm": 64, "650 nm": 63}, "permittivity_at_633_nm": {"ε1": -8.8, "ε2": 13}, "interband_ε2": {"0.5 eV": 43, "0.75 eV": 40, "1 eV": 27, "1.25 eV": 16, "1.5 eV": 13, "2 eV": 12, "3 eV": 4.6, "5 eV": 3.2}, "plasmonic_quality_−ε1/ε2_at_633_nm": 0.7, "colour_CIELAB": {"L*": 85, "a*": -5, "b*": 10, "C*": 11}, "sunlight_absorbed_by_an_opaque_piece_percent": 34, "daylight_through_a_10_nm_film_percent": 41, "width_of_hyperbolic_range_eV": 0.0, "absorption_of_a_small_sphere_in_water_um2_per_um3": {"400 to 700 nm": 38, "700 to 1350 nm": 6.6}, "mean_interband_ε2_from_800_to_2500_nm": 27}, "structure": {"cell": {"a": 5.87, "b": 4.324, "c": 8.329, "beta": 109.73}, "sites": [["Ca", "2e", 0.2039, 0.25, 0.4259], ["Ca", "2e", 0.7239, 0.25, 0.9313], ["Pd", "2e", 0.1612, 0.25, 0.7814], ["Zn", "2e", 0.6498, 0.25, 0.2794]], "relaxed_in": "r²SCAN", "starting_structure": "a calculated one from the Open Quantum Materials Database"}, "ground_state": {"method": "r²SCAN", "program": "dft", "energy_above_hull_meV_per_atom": 1, "magnetic_order": "none"}, "notes_on_the_results": {"notes": ["The free electrons' plasma energy is 4.46 eV (5.5 along b, 4.2 at 43° from c and 3.5 at 24° from a). The plasmon is given for light polarised in the direction in which the crystal conducts best. With the transitions between bands, the lowest plasmon lies at 8.61 eV, where that polarisation's ε₁ rises through zero and ε₂, with the free electrons' part, is 1.1.", "For light polarised in the direction in which the crystal conducts best, the ε₂ of the transitions between bands is already over 1 at 0.3 eV, the lowest energy that is looked at, so no onset is given. A clear window, in which it stays under 1 just above the plasmon, is looked for only where the plasmon lies under 5 eV.", "At 633 nm, by axis, ε is −12 + 11i along b, −8.5 + 15i at 10° from a and −5.4 + 11i at 30° from c. Depending on the polarisation, the reflectance runs from 56 to 72%, a contrast of 15 points by the unrounded values.", "The absorption of a small sphere of it in water has no strong, clear peak between 0.5 and 5 eV, but rises to 108 μm² per μm³ by 5 eV. The sphere's plasmon needs ε₁ near −3.5 and a small ε₂.", "From 5.99 eV to 6.90 eV, ε₁ is negative for one polarisation and positive for another, and that is the widest of several such stretches. But to count as hyperbolic it has to be larger in size than ε₂ in both, and no such range is 0.05 eV wide. Within that stretch it comes nearest at 6.76 eV, where ε is −0.29 + 1.9i along b and 0.25 + 2.8i at 40° from c."]}, "run_times": {"this_property": ["r²SCAN single point with independent-particle optics (8 atoms, 288 k-points, 86 empty bands, k·p interpolation between the k-points): 91 min on 4 vCPUs (AMD EPYC)."]}}